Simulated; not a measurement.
{"formula": "Y3Fe2Al3O12", "space_group": "Ia-3d", "property": "magnetic ground state among collinear orders", "method": {"name": "r²SCAN+U (U = 2.5 eV on Fe)", "program": "dft", "known_error": "On oxides and halides with a U in our tests, it told rightly whether a magnet has a net moment or is an antiferromagnet in 158 of 184, missed measured ordered moments by 0.3 μB on average, and gave an order to 10 of 11 that really have none. Its competing phases and elements may have used any of our builds. Put on one zero, their energies agreed within 0.13 meV per atom in nine of ten, but about one magnetic run in fifty ended in another state."}, "notes": ["The moments are spins alone, and a site's is that within a sphere whose radius is about 0.4 of its atom's shortest bond.", "In our tests on oxides, the gap in r²SCAN with a U missed measured ones by 0.5 eV on average, and was about as often too wide as too narrow."], "caution": "Some of these results are doubtful; see the notes after them.", "values": {"magnetic_order": "antiferromagnetic", "kind_of_order_is_decided_in_this_method": true, "net_moment_μB_per_formula_unit": 0.0, "site_moments_μB": {"Fe": [4.06, -4.06], "O": [0.08, -0.08]}, "list_of_orders": [{"order": "the ground state's order (spins opposed in half of the Fe–Fe pairs at 5.28 Å and 2/3 at 6.10 Å)", "energy_meV_per_magnetic_atom": -8.6}, {"order": "spins opposed in 5/8 of the Fe–Fe pairs at 5.28 Å and half at 6.10 Å", "energy_meV_per_magnetic_atom": -8.1}, {"order": "spins opposed in half of the Fe–Fe pairs at 5.28 Å and 7/12 at 6.10 Å", "energy_meV_per_magnetic_atom": -6.6}, {"order": "spins opposed in all of the Fe–Fe pairs at 5.28 Å and none at 6.10 Å", "energy_meV_per_magnetic_atom": -6.5}, {"order": "parallel spins", "energy_meV_per_magnetic_atom": 0}]}, "structure": {"cell": {"a": 12.197}, "sites": [["Y", "24c", 0.125, 0, 0.25], ["Fe", "16a", 0, 0, 0], ["Al", "24d", 0.375, 0, 0.25], ["O", "96h", 0.0311, 0.0549, 0.654]], "relaxed_in": "r²SCAN+U (U = 2.5 eV on Fe)", "starting_structure": "a calculated one from the Open Quantum Materials Database"}, "ground_state": {"method": "r²SCAN+U", "program": "dft", "energy_above_hull_meV_per_atom": 5}, "notes_on_the_results": {"notes": ["By their coarse meshes of k-points, the list's energies can be several meV off.", "Spins are opposed in half of the Fe–Fe pairs at 5.28 Å and in 2/3 at 6.10 Å.", "This is the lowest state found from 16 collinear starts. The list's distances and energies, per Fe, are from rougher runs with fewer k-points, on the structure relaxed from parallel spins. With the full k-points, and relaxed only where that promised a gain, this state lies 8.6 meV per Fe below parallel spins. Relaxing this order promised next to no gain, so its structure is the one to which the parallel start relaxed. The list leaves out further states, from −5.9 up."]}}